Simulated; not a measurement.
{"formula": "K4LiNp3O12", "space_group": "Im-3m", "property": "band gap", "method": {"name": "HSE06, without phonons or spin–orbit coupling", "program": "dft", "known_error": "We have no test on such magnets, and in our tests on four magnetic dioxides of actinides HSE06 missed the measured gap by 0.3 eV on average."}, "notes": ["Whether the gap is direct is left open, since the calculated cell is nearly 4 copies of a smaller one, whose bands it folds together.", "Spin–orbit coupling, which is left out, splits a partly filled f shell, and may change this gap markedly.", "The remaining notes are on the crystal's structure and ground state.", "A partly filled 5f shell has several states in r²SCAN, and a calculation can end in one that is up to 0.1 eV per atom above the lowest, with another gap and another ranking of the magnetic orders.", "The ground state's moments on neptunium are the spins alone, without the orbital moments that spin–orbit coupling brings. The real moments on neptunium, and their order, may be quite different, or they may vanish.", "r²SCAN puts the filled 5f levels of neptunium too high and the empty ones too low, so the real gap may be much wider than r²SCAN's, as it was by 1.5 to 2 eV in our tests of three dioxides.", "r²SCAN can choose the wrong magnetic order, or give one to a crystal that really has none."], "caution": "The crystal's structure or ground state is in some doubt; see the notes after the results.", "values": {"band_gap_eV": 2.96, "gap_type": null, "least_direct_gap_eV": null, "band_gap_with_spin_orbit_eV": null}, "structure": {"cell": {"a": 8.5}, "sites": [["K", "8c", 0.25, 0.25, 0.25], ["Li", "2a", 0, 0, 0], ["Np", "6b", 0, 0.5, 0.5], ["O", "12d", 0.25, 0, 0.5], ["O", "12e", 0.2785, 0, 0]], "relaxed_in": "r²SCAN", "starting_structure": "a calculated one from the Alexandria database"}, "ground_state": {"method": "r²SCAN", "program": "dft", "energy_above_hull_meV_per_atom": 3, "band_gap_eV": 0.48, "band_gap_with_spin_orbit_eV": 0.33, "magnetic_order": "antiferromagnetic"}, "notes_on_the_results": {"notes": ["HSE06 with spin–orbit coupling isn't set up here for magnets. The change that the coupling makes in r²SCAN would leave a gap of 2.81 eV, but what it does to this partly filled shell there needn't hold in HSE06.", "The remaining notes are on the crystal's structure and ground state.", "A distortion to a lower symmetry shifts atoms by up to 0.06 Å, which is averaged out in the structure that is given."]}, "run_times": {"this_property": ["HSE06 single point with band energies, 2 runs (20 atoms, 3×3×3 k-mesh, spin-polarised): 3.5 min (bands at 5 k-points) and 3.8 min (bands at 4 k-points) on 16 vCPUs (Intel Xeon).", "PBEsol+U single point, 2 runs (20 atoms, 2×2×2 k-mesh, spin-polarised): 21 to 25 s each on 4 vCPUs (Intel Xeon).", "PBEsol+U search for the lowest filling of the orbitals (20 atoms, 2×2×2 k-mesh, spin-polarised, light settings): 98 s on 4 vCPUs (Intel Xeon).", "Together these used 2.1 vCPU-hours."]}}